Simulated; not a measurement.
{"formula": "Mo3CoB3", "space_group": "Cmcm", "property": "Bader charges", "method": {"name": "r²SCAN, with Bader's analysis of the density", "program": "our DFT code", "known_error": "In our tests on over 100 crystals, our DFT code's and VASP's mean charges of an element differed by 0.01 e in the median, and by about 0.3 e at most, in perchlorates, where our DFT code's match a calculation with all the electrons."}, "notes": ["Sites are numbered by element in the order of the structure's list, and are given only where an element's atoms differ by 0.05 e or more.", "A Bader charge is not an oxidation state: in a salt it's usually smaller, and in an alloy it also counts how the atoms share the space.", "Our own script averages the atoms' charges, and gives any maximum of the density on a bond between two like atoms of a non-metal or metalloid to those atoms.", "Electrons between the atoms, as in an electride, count as an atom's unless the density has a maximum there."], "values": {"mean_charges_e": {"Mo": 0.82, "Co": -0.26, "B": -0.73}, "charges_of_unlike_sites_e": {"B1": -0.83, "B2": -0.68}, "mean_basin_volumes_Å3": {"Mo": 12.4, "Co": 10.0, "B": 8.0}}, "structure": {"cell": {"a": 3.152, "b": 8.423, "c": 10.732}, "sites": [["Mo", "4c", 0, 0.0005, 0.25], ["Mo", "8f", 0, 0.2879, 0.107], ["Co", "4a", 0, 0, 0], ["B", "4c", 0, 0.7063, 0.25], ["B", "8f", 0, 0.4147, 0.6027]], "relaxed_in": "r²SCAN", "starting_structure": "a calculated one from the Materials Project"}, "ground_state": {"method": "r²SCAN", "program": "our DFT code", "energy_above_hull_meV_per_atom": 0, "magnetic_order": "none"}, "run_times": {"this_property": ["Our DFT code, r²SCAN single point with Bader charges (14 atoms, 648 k-points): 12 s on 16 vCPUs (AMD EPYC)."]}}